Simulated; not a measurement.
{"formula": "Ti4W2Si3C3", "space_group": "C2/c", "property": "optical response and colour of a metal", "method": {"name": "r²SCAN", "program": "dft", "known_error": "In our tests on 21 metals, its reflectance near 633 nm missed the measured one by 4 percentage points in the median, but by 19 to 28 in copper, TiN and AuAl₂, and in an earlier test by 38 in VN."}, "notes": ["The spectrum is that of independent particles, without local fields or spin–orbit coupling. The free electrons' damping isn't calculated, but taken as 0.1 eV. The transitions between bands are smeared by 0.1 eV, and their lifetimes, which would smooth peaks and dips, are left out.", "A reflectance is a flat surface's at normal incidence, and the colour is that of its mirror reflection in daylight. They and ε are means over polarisations. The film is free-standing and has that mean ε, and the sunlight is AM1.5G. The sphere is far smaller than the wavelength, and a value for a range is a mean over photon energy.", "The lowest plasmon is taken as the first energy at which ε₁ rises through zero with an ε₂ under 2, or under 5 if that zero is sharp. The strongest peak of energy loss can lie far higher. Over 8 eV ε₁ often grazes zero, so the plasmon can be many eV wide, and another zero could have counted. Its energy hasn't been tested against measurement."], "values": {"unscreened_plasma_energy_of_free_electrons_eV": 3.48, "least_unscreened_plasma_energy_over_polarisations_eV": 2.59, "polarisation_of_plasmon_and_onset": "in the direction in which the crystal conducts best", "lowest_plasmon_eV": 21.8, "interband_onset_eV": null, "reflectance_percent": {"450 nm": 44, "550 nm": 47, "633 nm": 50, "650 nm": 50}, "permittivity_at_633_nm": {"ε1": 2.3, "ε2": 17}, "interband_ε2": {"0.5 eV": 93, "0.75 eV": 44, "1 eV": 28, "1.25 eV": 21, "1.5 eV": 20, "2 eV": 17, "3 eV": 15, "5 eV": 13}, "colour_CIELAB": {"L*": 74, "a*": 2, "b*": 4, "C*": 4}, "sunlight_absorbed_by_an_opaque_piece_percent": 44, "daylight_through_a_10_nm_film_percent": 28, "width_of_hyperbolic_range_eV": 0.0, "absorption_of_a_small_sphere_in_water_um2_per_um3": {"400 to 700 nm": 14, "700 to 1350 nm": 6.4}, "mean_interband_ε2_from_800_to_2500_nm": 35}, "structure": {"cell": {"a": 9.118, "b": 5.273, "c": 13.077, "beta": 103.5}, "sites": [["Ti", "8f", 0.115, 0.0808, 0.0967], ["Ti", "8f", 0.2167, 0.0854, 0.4034], ["W", "8f", 0.0566, 0.4142, 0.9122], ["Si", "4e", 0, 0.8835, 0.25], ["Si", "8f", 0.1502, 0.435, 0.2504], ["C", "4c", 0.25, 0.25, 0], ["C", "8f", 0.0851, 0.2448, 0.4999]], "relaxed_in": "r²SCAN", "starting_structure": "a calculated one from the Open Quantum Materials Database"}, "ground_state": {"method": "r²SCAN", "program": "dft", "energy_above_hull_meV_per_atom": 81, "magnetic_order": "none"}, "notes_on_the_results": {"notes": ["The free electrons' plasma energy is 3.48 eV (3.9 at 9° from a, 3.8 along b and 2.6 nearly perpendicular to the ab plane). The plasmon is given for light polarised in the direction in which the crystal conducts best. That polarisation's ε₁ first rises through zero at 1.47 eV, but with an ε₂ of 22 that is too damped to count as a plasmon. The lowest zero that is sharp, or has little loss, is the plasmon at 21.80 eV.", "For light polarised in the direction in which the crystal conducts best, the ε₂ of the transitions between bands is already over 1 at 0.3 eV, the lowest energy that is looked at, so no onset is given. A clear window, in which it stays under 1 just above the plasmon, is looked for only where the plasmon lies under 5 eV.", "At 633 nm, by axis, ε is −0.75 + 17i along b, −0.60 + 18i at 3° from a and 8.2 + 18i nearly perpendicular to the ab plane. Depending on the polarisation, the reflectance runs from 47 to 52%, a contrast of 6 points by the unrounded values.", "The absorption of a small sphere of it in water has no strong, clear peak between 0.5 and 5 eV, but rises to 39 μm² per μm³ by 5 eV. The sphere's plasmon needs ε₁ near −3.5 and a small ε₂.", "From 4.92 eV to 6.19 eV, ε₁ is negative for one polarisation and positive for another, and that is the widest of several such stretches. But to count as hyperbolic it has to be larger in size than ε₂ in both, and no such range is 0.05 eV wide. Within that stretch it comes nearest at 5.85 eV, where ε is −2.5 + 10i along b and 3.0 + 12i perpendicular to the ab plane."]}, "run_times": {"this_property": ["r²SCAN single point with independent-particle optics (24 atoms, 192 k-points, 259 bands, k·p interpolation between the k-points): 2.3 min on 16 vCPUs (Intel Xeon)."]}}